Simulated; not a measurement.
{"formula": "CsAuCl3", "space_group": "I4/mmm", "property": "the gap and the moments in a hybrid functional", "method": {"name": "a hybrid functional, starting from the crystal as relaxed in r²SCAN+rVV10", "program": "dft", "settings": {"hybrid": "r2SCAN0"}, "run_in": "r²SCAN0", "as_run": ["The DFT code calculated the crystal as relaxed in r²SCAN+rVV10, with no atom moved, in r²SCAN0, which has 25% exact exchange at every range, with the rest of exchange and correlation from r²SCAN."], "in_general": "Bands and any moments are made self-consistent in the hybrid from the ground state's magnetic order, with atoms held and without spin–orbit coupling. The less a crystal screens, the more exact exchange it needs. In our tests against 125 nonmagnetic solids' measured gaps, HSE06 was mostly nearer where PBE0 gave under 5 eV, which averaged 0.5 too wide. PBE0 was nearer above. Beyond 6.5 eV both fell short. The DFT code gives the levels and the moments, and our own scripts find the band edges among them."}, "notes": ["The DFT code calculated the crystal as relaxed in r²SCAN+rVV10, with no atom moved, in r²SCAN0, which has 25% exact exchange at every range, with the rest of exchange and correlation from r²SCAN."], "structure": {"cell": {"a": 7.342, "c": 10.799}, "sites": [["Cs", "4d", 0, 0.5, 0.25], ["Au", "2a", 0, 0, 0], ["Au", "2b", 0, 0, 0.5], ["Cl", "4e", 0, 0, 0.2143], ["Cl", "8h", 0.2744, 0.2744, 0]], "relaxed_in": "r²SCAN+rVV10", "starting_structure": "a measured one from the Crystallography Open Database"}, "values": {"band_gap_by_r²SCAN0_in_eV": 1.62}, "notes_on_the_results": {"notes": ["Band gap (r²SCAN0): 1.62 eV, indirect, from a point near k = (0.4, 0, 0) to the zone-boundary point k = (0.5, 0, 0.5). The least direct gap is 1.66 eV, at a point near k = (0.47, 0, 0). r²SCAN+rVV10's own gap is 0.55 eV, from a point near k = (0.4, 0, 0) to a point near k = (0.5, 0, 0), and its least direct gap is 0.60 eV. Here k is in the reciprocal axes of the conventional cell."]}, "run_times": {"this_calculation": ["r²SCAN0 single point (10 atoms, 75 k-points): 29 s on 16 vCPUs (Intel Xeon).", "r²SCAN0 single point with band energies (10 atoms, 75 k-points, bands at 3 k-points): 41 s on 16 vCPUs (AMD EPYC).", "Together these used 19 vCPU-minutes."]}}